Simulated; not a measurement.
{"formula": "TmTe2", "space_group": "P4/nmm", "property": "orbital make-up of the electronic states", "method": {"name": "r²SCAN+rVV10, with Löwdin's projections of the states", "program": "our DFT code", "known_error": "In our tests on 61 crystals, our DFT code and VASP agreed within 0.05 eV on a centre and 1 point on a share nine times in ten, but another choice of orbitals often changes a share by 10 to 60% of itself, and typically moves a centre by 0.1 eV, or by 0.3 for an early metal's d and 0.7 for a metal's p."}, "notes": ["Our DFT code projects the states on free atoms' orbitals, made orthogonal by Löwdin's method, and our own script averages over energy, so counts and shares are approximate.", "A shell's centre is the mean energy of the middle 80% of its filled states, over all its element's atoms, and its marks are the means around their 10% and 90% points. Its count includes its share of the bonds, so a formally empty shell has one too.", "Energies are from the Fermi level, and states are counted down to −17 eV. A shell may have gaps between its marks, so its centre is a mean and needn't be a level. Weight in a distant band can pull a mark far out, and the centre too.", "Densities of states are of both spins, and are converged to about 5%, except beside narrow peaks and in dips. Those at the Fermi level are averaged over about 0.1 eV, so beside a steep edge they take in its tail.", "The rest of the states lies in shells that aren't named, such as most elements' outer s, or in no orbital, as between the atoms. Most metals' empty p shells aren't projected on, so their neighbours' counts and shares take in part of that weight.", "The d shell of Tm is wide enough to take in part of the neighbours' states, so its weight in the filled states and at the Fermi level can be too high.", "These states are calculated without spin–orbit coupling, which would split Te 5p.", "The remaining notes are on the crystal's structure and ground state.", "Tm is calculated as trivalent, with its 4f electrons held in the core, so their moment and levels are left out. Its PAW file is pslibrary's, regenerated with an added f projector that was set by agreement with VASP.", "The ground state's values with spin–orbit coupling are our DFT code's without it, plus the changes that VASP finds in r²SCAN, since our DFT code can't add it with our PAW files that hold 4f electrons in the core."], "structure": {"origin_choice": 2, "cell": {"a": 4.392, "c": 8.703}, "sites": [["Tm", "2c", 0.25, 0.25, 0.2707], ["Te", "2a", 0.75, 0.25, 0], ["Te", "2c", 0.25, 0.25, 0.6281]], "relaxed_in": "r²SCAN+rVV10", "starting_structure": "a calculated one from the Materials Project"}, "values": {"filled_shells": {"Tm 5d": {"electrons_per_atom": 2.0, "centre_eV": null, "lower_mark_eV": null, "upper_mark_eV": -1.7}, "Te 5s": {"electrons_per_atom": 1.8, "centre_eV": -11.85, "lower_mark_eV": -13.6, "upper_mark_eV": -8.5}, "Te 5p": {"electrons_per_atom": 4.4, "centre_eV": -3.53, "lower_mark_eV": -6.0, "upper_mark_eV": -1.5}}, "states_at_the_fermi_level_per_eV_per_atom": 0.15, "mean_states_per_eV_per_atom_in_ranges_from_the_fermi_level": {"−1.5 to 0 eV": 0.25, "−0.3 to 0 eV": 0.15, "0 to 0.3 eV": 0.17, "0 to 1.5 eV": 0.28}, "shares_at_the_fermi_level_percent": {"Te 5p": 73, "Tm 5d": 17, "Te 5s": 5, "the rest": 5}, "states_at_the_fermi_level_per_eV_per_atom_of_its_element": {"Tm 5d": 0.078, "Te 5s": 0.011, "Te 5p": 0.17}}, "ground_state": {"method": "r²SCAN+rVV10", "program": "our DFT code", "energy_above_hull_meV_per_atom": 74, "magnetic_order_without_4f_moments": "none"}, "notes_on_the_results": {"notes": ["Part of Tm 5d lies far down, among the s bands, which pull its lower mark down to −10.9 eV, and can pull its centre too, which comes out at −3.93 eV, so neither is given as a value.", "Within 1.5 eV of the Fermi level the density of states, per eV and atom and averaged over about 0.1 eV, is highest (0.67) at the upper end of that range. Within 1.5 eV of the Fermi level it is lowest (0.15) at −0.20 eV."]}, "run_times": {"this_property": ["Our DFT code, r²SCAN+rVV10 single point with density of states (6 atoms, 256 k-points, 1,800-point k-mesh for the density of states): 11 s on 16 vCPUs (AMD EPYC)."]}}